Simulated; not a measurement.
{"formula": "NaGe3P3", "space_group": "Pmc2_1", "property": "the band gap in LAK, TASK, mTASK or HLE17, semilocal stand-ins for a hybrid", "method": {"name": "a meta-GGA made for gaps, starting from the crystal as relaxed in r²SCAN", "program": "VASP 6.6.1", "settings": {"functional": "LAK"}, "run_in": "LAK", "in_general": "Each meta-GGA is self-consistent on the ground state's structure and magnetic order, without spin–orbit coupling. Against measured gaps, our mean signed errors for s–p semiconductors and for insulators over 4.5 eV were: TASK +0.1 and −0.5 eV, mTASK +0.4 and +0.5, LAK −0.2 and −2.4, HLE17 −0.3 and −1.7, and r²SCAN −0.6 and −2.5. All were low for oxides with empty d shells, and TASK averaged −0.7 in oxides and fluorides. VASP gives the levels, and our own scripts find the band edges. Any check in GPAW calls Libxc through a wrapper of our own for LAK and HLE17, and makes some of its PAW files afresh."}, "values": {"band_gap_in_LAK_in_eV": 1.62, "excess_of_the_least_direct_gap_over_the_band_gap_in_LAK_in_eV": 0.31}, "structure": {"cell": {"a": 3.63, "b": 8.412, "c": 10.444}, "sites": [["Na", "2a", 0, 0.1345, 0], ["Ge", "2a", 0, 0.2053, 0.2854], ["Ge", "2a", 0, 0.502, 0.8508], ["Ge", "2b", 0.5, 0.317, 0.5853], ["P", "2a", 0, 0.2725, 0.7209], ["P", "2b", 0.5, 0.129, 0.4226], ["P", "2b", 0.5, 0.434, 0.9875]], "relaxed_in": "r²SCAN", "starting_structure": "a measured one from the Crystallography Open Database"}, "notes_on_the_results": {"notes": ["Band gap in LAK, by VASP, on the structure that r²SCAN gave: 1.62 eV, indirect, from a point near k = (0, 0, 0.44) to the zone-boundary point k = (0.5, 0, 0). The least direct gap is 1.93 eV, at a point near k = (0, 0, 0.44). Here k is in the reciprocal axes of the conventional cell.", "Band gap in r²SCAN itself, by our DFT code in the ground state: 1.39 eV, indirect, from the zone-boundary point k = (0, 0.5, 0) to the zone-boundary point k = (0.5, 0, 0)."]}, "run_times": {"this_calculation": ["VASP, LAK ground state and band-edge search (14 atoms, 32 k-points): 5.5 min on 16 vCPUs (Intel Xeon)."]}}